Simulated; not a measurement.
{"formula": "PdI2Br", "space_group": "Pmmn", "property": "band gap", "method": {"name": "HSE06, without phonons or spin–orbit coupling", "program": "dft", "known_error": "In our tests HSE06 closed several narrow gaps, of up to 0.3 eV, and an optical one of 0.75 eV. A zero can also be false where the real crystal has a lower symmetry."}, "notes": ["The calculation keeps the crystal's symmetry, so it could miss a gap that needs orbitals or charges to order, or atoms to pair."], "caution": "The crystal's structure or ground state is in some doubt; see the notes after the results.", "values": {"band_gap_eV": 0.0, "band_gap_with_spin_orbit_eV": null}, "structure": {"origin_choice": 2, "cell": {"a": 3.797, "b": 5.725, "c": 10.882}, "sites": [["Pd", "2a", 0.25, 0.25, 0.2434], ["I", "2b", 0.25, 0.75, 0.2442], ["I", "2b", 0.25, 0.75, 0.5871], ["Br", "2b", 0.25, 0.75, 0.9129]], "relaxed_in": "r²SCAN+rVV10", "starting_structure": "a calculated one from the Alexandria database"}, "ground_state": {"method": "r²SCAN+rVV10", "program": "dft", "energy_above_hull_meV_per_atom": 49, "band_gap_eV": 0.0, "band_gap_with_spin_orbit_eV": 0.0, "magnetic_order": "none"}, "notes_on_the_results": {"notes": ["HSE06 with spin–orbit coupling wasn't run, since so plain a metal would have no gap with it either.", "The remaining notes are on the crystal's structure and ground state.", "The crystal's relaxation moved far from the starting structure.", "The crystal's relaxation began in space group P2_1/m with 8 atoms in the primitive cell, and ended within 0.03 Å of the higher symmetry of space group Pmmn.", "In our runs, under 1% of the halogen-rich crystals that began from a measured structure were metals without moments. So the real crystal may distort, split its valences or take moments, and have a gap, though HSE06 seldom opened one in such a metal's own structure."]}, "run_times": {"this_property": ["HSE06 single point with band energies (8 atoms, 72 k-points, bands at 7 k-points): 41 s on 16 vCPUs (Intel Xeon).", "HSE06 single point (8 atoms, 72 k-points): 31 s on 16 vCPUs (AMD EPYC).", "Together these used 19 vCPU-minutes."]}}